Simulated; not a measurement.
{"formula": "K3Sm(PO4)2", "space_group": "P2_1/m", "property": "point defect", "of": {"defect": "O vacancy", "site": ["O", "2e", 0.9381, 0.25, 0.8991]}, "method": {"name": "HSE06 supercell at one k-point, with the atoms held where r²SCAN left them after a search in PBEsol, and corrected for its size", "program": "VASP 6.6.1, with our DFT code for the band gap and the permittivities, and pydefect 0.10.1 for the correction", "known_error": "Seven anion vacancies' levels were 0.5 eV from measured ones on average."}, "notes": ["The remaining notes are on the crystal's structure and ground state.", "Sm is calculated as trivalent, with its 4f electrons held in the core, so their moment and levels are left out. Its PAW file is pslibrary's, regenerated with an added f projector that was set by agreement with VASP.", "Sm's empty 4f level may really lie below the conduction band, and narrow the gap.", "The gap in r²SCAN is usually too narrow, unless a real 4f level lies inside it."], "caution": "Some of these results are doubtful; see the notes after them.", "values": {"host_band_gap_eV": 6.83, "stable_charges": [2, 1, 0], "further_charges_may_be_stable": true, "transition_levels": [{"charges": "+2/+1", "above_valence_band_eV": 1.95, "below_conduction_band_eV": 4.88}, {"charges": "+1/0", "above_valence_band_eV": 2.66, "below_conduction_band_eV": 4.18}]}, "structure": {"cell": {"a": 7.409, "b": 5.638, "c": 9.476, "beta": 90.78}, "sites": [["K", "2e", 0.0069, 0.25, 0.1901], ["K", "2e", 0.2993, 0.25, 0.9176], ["K", "2e", 0.8639, 0.25, 0.5923], ["Sm", "2e", 0.5065, 0.25, 0.2914], ["P", "2e", 0.308, 0.25, 0.5738], ["P", "2e", 0.7333, 0.25, 0.9128], ["O", "2e", 0.2175, 0.25, 0.4254], ["O", "2e", 0.5132, 0.25, 0.5496], ["O", "2e", 0.6762, 0.25, 0.0692], ["O", "2e", 0.9381, 0.25, 0.8991], ["O", "4f", 0.2524, 0.0264, 0.6568], ["O", "4f", 0.3461, 0.5269, 0.1611]], "relaxed_in": "r²SCAN", "starting_structure": "a calculated one from the Materials Project"}, "ground_state": {"method": "r²SCAN", "program": "our DFT code", "energy_above_hull_meV_per_atom": 0, "magnetic_order_without_4f_moments": "none"}, "notes_on_the_results": {"notes": ["By its imaginary polar vibration the perfect crystal would distort at 0 K, and these numbers are for the undistorted form.", "Charges from +2 to 0 were calculated, in a supercell of 112 atoms whose images lie 11.9 Å apart. There, at one mean-value k-point, away from Γ, VASP relaxed seven defect structures with PBEsol, and then, with r²SCAN, the best at each charge that the defect held. A relaxation stops, often at its first step in the second functional, once it is predicted to gain under 4 meV more in the first or 8 meV in the second, and that gain is counted. One that runs out of steps may have up to 50 meV left. The size correction (after Kumagai and Oba) uses a static permittivity taken as 7 to 46 by axis. In our DFT code's perturbation theory with r²SCAN a polar vibration is imaginary, at 39i cm⁻¹, so the crystal has no static permittivity of its own, and that vibration is taken as real and very soft. Of three sites it is on the one that is lowest at a charge of +2, by 0.12 and 0.17 eV in PBEsol. Its other charges were started only there, and on another site its levels may differ. Of the six sites that O has, only three were calculated.", "VASP then ran HSE06 on three of the defect's structures and on the perfect cell, with the atoms held. Those are the states that were stable in r²SCAN or might become so, and the hybrid hasn't tested any other charge. The valence-band top is the perfect cell's highest level, moved by r²SCAN's step from its k-point to the true top, and the gap of 6.8 eV is HSE06's by our DFT code. The 4f electrons of Sm are held in the core, so any band edge, level or trapping that they would bring is left out.", "As the Fermi level rises through the gap, the defect's charge goes from +2 to +1, then 0. (+2/+1) lies 1.95 eV above the valence-band top and 4.88 eV below the conduction-band bottom. (+1/0) lies 2.66 eV above the valence-band top and 4.18 eV below the conduction-band bottom. No negative state was found to be stable in the gap.", "Counting from the valence-band top, the study from r²SCAN's energies, in the same gap, has (+2/+1) at 1.83 eV; (+1/0) at 2.70 eV.", "At a charge of +2, its nearest P (at first 1.53 Å away) moves about 0.25 Å outwards. At a charge of +1, with one unpaired electron and 92% of the atoms' spin on one P and three O, its nearest P (at first 1.53 Å away) moves by under 0.05 Å on average. At a charge of 0, its nearest P (at first 1.53 Å away) moves about 0.15 Å inwards.", "No run was made at a negative charge, since the search stops where PBEsol shows no level of the defect's own for more electrons, so such a state isn't ruled out.", "The study in r²SCAN has these doubts, which the hybrid hasn't tested. At a charge of +2, the P that has lost its O may regain a fourth bond by sharing an anion from nearby. Two thirds of such vacancies relaxed to that form in our runs, but no starting structure had it, and this one may have missed it. Of eight that missed it and were repeated in a larger supercell, two reached it there, in zircon-type YVO₄ and ScVO₄, and their energies fell by 1.7 and 1.0 eV. So here the energy at +2 may be too high, and a level too low or missing.", "HSE06 often makes so wide a gap too narrow, by a few tenths of an eV or, in the widest, by over 2 eV, so levels may lie further from one edge or both than is given, and one just inside the true gap may be missed."]}, "run_times": {"this_property": ["Our DFT code, r²SCAN single point (28 atoms, 24 k-points): 26 s on 4 vCPUs (AMD EPYC).", "Our DFT code, HSE06 single point with band energies (28 atoms, 18 k-points, bands at 2 k-points): 2.0 min on 16 vCPUs (AMD EPYC).", "Our DFT code, r²SCAN single point with band energies (28 atoms, 48 k-points, bands at 4 k-points): 9 s on 16 vCPUs (AMD EPYC).", "Our DFT code, r²SCAN DFPT Γ-point phonons, permittivity and Born charges with their ground state (28 atoms, 24 k-points): 13 min on 16 vCPUs (AMD EPYC).", "pydefect, finite-size charge corrections, 10 runs: 2 to 3 s each on 4 vCPUs, summing to 26 s.", "Its runs, timed or not, include those on the perfect crystal, and the semilocal search for the defect's structures."]}}